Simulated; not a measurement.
{"material": "amorphous Ti₀.₇Sm₀.₃O₁.₈₅ on 4H-SiC", "family": "amorphous insulators on GaN and silicon carbide", "design": {"channel": "4H-SiC", "host": "Ti", "guest": "Sm", "share": 0.3, "nitrogen": 0}, "what": "one cell of amorphous Ti₀.₇Sm₀.₃O₁.₈₅", "formula": "Sm10Ti24O63", "method": "Quenched from the melt with the learned potential PET-MAD, which also gave the vibrations, and relaxed with its cell in r²SCAN (our DFT code). The gap with vibrations is from one snapshot, so its difference from the gap at rest is noisy. A gap is at Γ. It passes over one filled level for every 20 anions, and up to as many empty ones that are spread over fewer than ten atoms. Our DFT code is version 0.2.0, and VASP is version 6.6.1, in our patched build r10. PET-MAD gives forces in two ways, as the gradient of its energy and by a quicker direct prediction, which needn't agree with it. This cell was quenched with the gradient, and the glasses in the method's own check against measurements with the direct forces. The optical permittivity is from r²SCAN in VASP.", "check_against_measurements": {"summary": "Barriers for holes were compared with 18 photoemission values from three groups, mostly of simple oxides on GaN. A change of insulator within one group's values was 0.63 eV off, against 1.03 eV for predicting no change, but among the metal oxides alone it was hardly better than predicting no change. Barriers for electrons failed the same check (1.6 eV off, no better than no change), and oxynitrides, the interface's own dipole and the other properties are unchecked.", "properties": {"barrier for holes": {"bar": "missed, with an error in a change of 0.63 eV, where 0.5 was allowed and predicting no change gives 1.03", "least_change_taken_as_resolved": "0.65 eV"}}, "failed": {"barrier for electrons": "an error in a change of 1.63 eV, against a bar of 0.50 and 1.60 for predicting no change"}}, "known_limit": "Against 12 measured cases on GaN and SiC, ten of this method's conduction edges were within about 0.8 eV, as often high as low. MgO's was about 3 eV too low, and that of an oxide of Al and Ti 1.5 eV too high. So a change in the barrier for electrons between insulators was no better than predicting none. Where our DFT code holds a lanthanide's 4f shell in the core, it uses pslibrary's PAW files with an added f projector. That projector was set by agreement with VASP, so a repeat in VASP isn't wholly independent.", "caveats": ["The learned potential treated Sm as Y. DFT has Sm with its 4f shell in the core, so the edges leave out any 4f levels.", "By our own rule, a cell is partly crystallised if its cations' strongest Bragg peak is over half a perfect crystal's. Glassy ones have 0.15 to 0.4 of it, and some lie between.", "The hybrid's gaps of these glasses can miss those of real films by about 2 eV either way. Silica's is 9.9 eV against a measured 8.9 (Afanas'ev and Stesmans, 2000), and MgO's barriers on GaN are 2.3 eV for holes and 0.1 for electrons, against a measured 1.2 and 2.8 (Supardan and colleagues, 2019)."], "quench_ps": 14.1, "partly_crystallised": false, "density_g_cm3": 4.495, "optical_permittivity_zz": 4.292, "gap_ev": {"r2scan": 3.535, "hse06": 4.724, "dielectric_dependent_pbe0": 5.329, "dielectric_dependent_pbe0_with_vibrations": 4.963}, "cations": {"Sm": {"anions_around": 6.8, "median_bond_angstrom": 2.372}, "Ti": {"anions_around": 5.083, "median_bond_angstrom": 1.903}}, "largest_force_left_ev_angstrom": 0.041, "structure_from_learned_potential": {"lattice_angstrom": [[10.949, 0.0, 0.0], [0.0, 10.949, 0.0], [0.0, 0.0, 10.949]], "sites_fractional": [["O", 0.5733, 0.3983, 0.9323], ["Ti", 0.5613, 0.8544, 0.6401], ["O", 0.4902, 0.8653, 0.4752], ["O", 0.7652, 0.2846, 0.0483], ["Ti", 0.7428, 0.3859, 0.9182], ["Ti", 0.3117, 0.5173, 0.0903], ["O", 0.5346, 0.1703, 0.0919], ["Ti", 0.6804, 0.1508, 0.4408], ["O", 0.5044, 0.4941, 0.6207], ["O", 0.6701, 0.2152, 0.2784], ["Sm", 0.8653, 0.3169, 0.6062], ["O", 0.8491, 0.1972, 0.4412], ["O", 0.1749, 0.4501, 0.0145], ["O", 0.8799, 0.044, 0.7438], ["O", 0.8462, 0.4296, 0.2472], ["Sm", 0.4709, 0.2732, 0.2717], ["Ti", 0.9412, 0.777, 0.1955], ["Ti", 0.924, 0.2965, 0.3086], ["O", 0.326, 0.643, 0.5265], ["Ti", 0.5938, 0.5021, 0.4736], ["O", 0.9936, 0.6238, 0.2228], ["O", 0.863, 0.5103, 0.95], ["O", 0.7197, 0.8187, 0.5661], ["Sm", 0.1848, 0.2537, 0.4557], ["O", 0.3545, 0.836, 0.1451], ["O", 0.9024, 0.54, 0.6615], ["O", 0.732, 0.0511, 0.9599], ["O", 0.549, 0.1767, 0.8224], ["O", 0.19, 0.8746, 0.6075], ["Ti", 0.2292, 0.6058, 0.3997], ["O", 0.0285, 0.6562, 0.8298], ["O", 0.279, 0.2409, 0.2838], ["Sm", 0.9886, 0.4726, 0.0986], ["O", 0.026, 0.8953, 0.2985], ["O", 0.2384, 0.4518, 0.446], ["O", 0.4081, 0.9547, 0.6689], ["O", 0.3212, 0.2408, 0.9301], ["O", 0.4948, 0.4392, 0.3675], ["O", 0.065, 0.2042, 0.9149], ["Ti", 0.3255, 0.917, 0.5027], ["Ti", 0.8363, 0.8856, 0.6664], ["Sm", 0.5065, 0.5646, 0.8249], ["Sm", 0.1961, 0.3359, 0.8016], ["O", 0.0394, 0.306, 0.1858], ["O", 0.8078, 0.781, 0.8049], ["O", 0.3981, 0.6278, 0.9959], ["Ti", 0.0425, 0.1103, 0.7866], ["O", 0.6578, 0.6352, 0.4005], ["Ti", 0.1992, 0.8841, 0.2041], ["Ti", 0.841, 0.6183, 0.8123], ["O", 0.3355, 0.4837, 0.7781], ["O", 0.0884, 0.9374, 0.8427], ["O", 0.3122, 0.3061, 0.6197], ["O", 0.5709, 0.8051, 0.9813], ["O", 0.5139, 0.1745, 0.4531], ["O", 0.66, 0.9638, 0.7308], ["O", 0.9477, 0.9593, 0.5169], ["Ti", 0.0483, 0.6153, 0.6549], ["Sm", 0.1987, 0.2214, 0.1043], ["O", 0.049, 0.138, 0.3641], ["O", 0.2664, 0.5906, 0.2336], ["O", 0.8333, 0.7642, 0.3179], ["Sm", 0.8629, 0.5682, 0.3906], ["O", 0.8477, 0.8012, 0.0579], ["O", 0.2286, 0.8356, 0.3796], ["O", 0.6877, 0.1785, 0.6191], ["O", 0.7954, 0.2816, 0.8025], ["Sm", 0.4434, 0.1591, 0.6364], ["Ti", 0.7184, 0.1427, 0.1299], ["O", 0.9905, 0.3827, 0.4359], ["O", 0.1485, 0.4919, 0.6629], ["O", 0.7042, 0.5338, 0.7952], ["O", 0.5144, 0.7361, 0.7284], ["O", 0.3706, 0.9601, 0.9147], ["Ti", 0.4801, 0.2557, 0.9637], ["O", 0.3998, 0.3801, 0.1055], ["Ti", 0.2718, 0.9468, 0.7854], ["O", 0.7331, 0.0018, 0.4059], ["Ti", 0.0665, 0.842, 0.4952], ["O", 0.0458, 0.2374, 0.6722], ["O", 0.2977, 0.0719, 0.4883], ["O", 0.2546, 0.7745, 0.8712], ["O", 0.0692, 0.6578, 0.4734], ["Ti", 0.0987, 0.7889, 0.9133], ["Ti", 0.4037, 0.8087, 0.9929], ["Ti", 0.3343, 0.4832, 0.6072], ["Ti", 0.7089, 0.1171, 0.7829], ["O", 0.9723, 0.7802, 0.6328], ["Sm", 0.6494, 0.8309, 0.3518], ["O", 0.67, 0.9485, 0.1674], ["O", 0.1965, 0.0283, 0.1516], ["O", 0.7404, 0.4259, 0.4925], ["O", 0.1007, 0.7982, 0.0834], ["Ti", 0.9241, 0.0401, 0.3589], ["O", 0.2226, 0.1008, 0.7509], ["Ti", 0.7087, 0.8936, 0.0193], ["O", 0.866, 0.1089, 0.2099]]}, "structure_after_r2scan": {"lattice_angstrom": [[11.32, 0.118, 0.037], [0.118, 11.159, 0.069], [0.037, 0.069, 10.705]], "sites_fractional": [["O", 0.5878, 0.4077, 0.9474], ["Ti", 0.5558, 0.8633, 0.651], ["O", 0.4894, 0.8641, 0.4824], ["O", 0.7732, 0.2801, 0.0611], ["Ti", 0.7497, 0.3828, 0.9332], ["Ti", 0.3102, 0.5147, 0.0758], ["O", 0.5384, 0.1795, 0.0899], ["Ti", 0.6864, 0.1551, 0.4501], ["O", 0.5046, 0.4913, 0.6092], ["O", 0.6711, 0.2118, 0.2816], ["Sm", 0.8651, 0.3221, 0.6125], ["O", 0.8523, 0.2048, 0.4287], ["O", 0.1832, 0.4478, 0.9952], ["O", 0.8696, 0.031, 0.7467], ["O", 0.8579, 0.441, 0.247], ["Sm", 0.473, 0.2729, 0.2783], ["Ti", 0.9322, 0.7909, 0.2048], ["Ti", 0.9347, 0.3108, 0.3089], ["O", 0.3294, 0.6321, 0.5168], ["Ti", 0.5988, 0.5062, 0.4634], ["O", 0.9831, 0.6404, 0.231], ["O", 0.8647, 0.5068, 0.9489], ["O", 0.7143, 0.8369, 0.5851], ["Sm", 0.182, 0.2466, 0.4595], ["O", 0.3373, 0.8194, 0.1359], ["O", 0.9114, 0.5397, 0.6527], ["O", 0.7222, 0.0506, 0.9592], ["O", 0.5585, 0.2063, 0.8222], ["O", 0.1858, 0.8673, 0.602], ["Ti", 0.2302, 0.5961, 0.3945], ["O", 0.0284, 0.6521, 0.8294], ["O", 0.2838, 0.2327, 0.2845], ["Sm", 0.0058, 0.4944, 0.096], ["O", 0.0307, 0.8977, 0.3001], ["O", 0.2452, 0.4439, 0.4389], ["O", 0.3884, 0.9369, 0.6697], ["O", 0.3319, 0.2351, 0.9228], ["O", 0.508, 0.4517, 0.3474], ["O", 0.0645, 0.1911, 0.9146], ["Ti", 0.3242, 0.909, 0.499], ["Ti", 0.8495, 0.8821, 0.665], ["Sm", 0.5156, 0.5597, 0.8159], ["Sm", 0.1953, 0.3307, 0.8012], ["O", 0.0476, 0.3195, 0.1818], ["O", 0.8164, 0.7761, 0.8025], ["O", 0.3979, 0.6253, 0.987], ["Ti", 0.0397, 0.1032, 0.7841], ["O", 0.6651, 0.6428, 0.4075], ["Ti", 0.1903, 0.8745, 0.1994], ["Ti", 0.8429, 0.613, 0.8063], ["O", 0.3422, 0.4778, 0.7733], ["O", 0.0788, 0.9299, 0.8331], ["O", 0.3142, 0.3012, 0.6204], ["O", 0.5621, 0.8114, 0.0008], ["O", 0.5244, 0.1735, 0.472], ["O", 0.6081, 0.0013, 0.726], ["O", 0.9612, 0.9645, 0.519], ["Ti", 0.0544, 0.6122, 0.6528], ["Sm", 0.2005, 0.2118, 0.103], ["O", 0.0452, 0.1453, 0.347], ["O", 0.245, 0.5798, 0.2171], ["O", 0.8431, 0.7823, 0.3443], ["Sm", 0.8669, 0.5776, 0.404], ["O", 0.8239, 0.8083, 0.0771], ["O", 0.2294, 0.8298, 0.374], ["O", 0.7134, 0.1867, 0.6222], ["O", 0.7962, 0.2772, 0.8155], ["Sm", 0.4355, 0.1416, 0.6592], ["Ti", 0.7197, 0.1389, 0.1357], ["O", 0.9962, 0.3867, 0.4397], ["O", 0.1533, 0.491, 0.66], ["O", 0.7142, 0.5326, 0.7809], ["O", 0.52, 0.7503, 0.7553], ["O", 0.3589, 0.9514, 0.911], ["Ti", 0.4829, 0.2709, 0.9672], ["O", 0.3986, 0.3807, 0.0981], ["Ti", 0.2587, 0.9361, 0.7832], ["O", 0.7426, 0.0096, 0.4198], ["Ti", 0.0695, 0.8405, 0.486], ["O", 0.0433, 0.2269, 0.6668], ["O", 0.301, 0.0615, 0.4821], ["O", 0.2449, 0.77, 0.8674], ["O", 0.0824, 0.6533, 0.4717], ["Ti", 0.0934, 0.7847, 0.9081], ["Ti", 0.4006, 0.8017, 0.9864], ["Ti", 0.3399, 0.4746, 0.6029], ["Ti", 0.7043, 0.1234, 0.7864], ["O", 0.9698, 0.7716, 0.6165], ["Sm", 0.6528, 0.8415, 0.3589], ["O", 0.6528, 0.9642, 0.1755], ["O", 0.1961, 0.0175, 0.1487], ["O", 0.7382, 0.4267, 0.4867], ["O", 0.0835, 0.7984, 0.0791], ["Ti", 0.9238, 0.05, 0.362], ["O", 0.2132, 0.0915, 0.7478], ["Ti", 0.6928, 0.8998, 0.03], ["O", 0.8593, 0.0801, 0.2026]]}, "run_times": ["r²SCAN and HSE06 on the channel's crystal in our DFT code (8 atoms): 8 s on 16 vCPUs (Intel Xeon).", "melt and quench of the insulator on the channel with PET-MAD, 10 runs (274 atoms): 869 to 2,784 s each on 16 vCPUs (AMD EPYC, Intel Xeon).", "r²SCAN relaxation of the stack in our DFT code, 10 runs (370 atoms): 229 to 608 s each on 16 vCPUs (Intel Xeon).", "melt, quench and vibrations of the glass with PET-MAD, on its energy's gradient, 6 runs (97 atoms): 3,347 to 3,597 s each on 4 vCPUs (AMD EPYC).", "r²SCAN relaxation of the glass in our DFT code, 6 runs (97 atoms): 158 to 494 s each on 16 vCPUs (AMD EPYC).", "levels of the glass in our DFT code, once with HSE06 and twice with dielectric-dependent PBE0, 6 runs (97 atoms): 223 to 810 s each on 16 vCPUs (AMD EPYC, Intel Xeon)."]}